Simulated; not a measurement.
{"material": "amorphous SiO₂/largely crystalline HfO₂ with an oxide layer of 75% Sr and 25% Pr", "family": "dipole layers between amorphous silica and largely crystalline hafnia", "design": {"dopant": "Sr", "codopant": "Pr", "share": 25}, "added_cations_1e14_per_cm2": {"Pr": 1.81, "Sr": 5.44}, "method": "Learned potentials made this structure. NEP89 quenched the two films, and PET-MAD relaxed them, and then, with every mass set to 25 u, melted the middle of the stack at 5000 K, held it at 3200 K for 4.5 ps, cooled it to 1400 K in 9 ps and then to 100 K, and relaxed it. r²SCAN in our DFT code at 500 eV (PAW, Γ point, dipole correction) then relaxed it for up to 12 steps, towards 0.12 eV/Å. Atoms tagged 0 stayed where the potentials put them, and those tagged 2 moved as one body. The undoped stacks' and crystalline oxides' values were calculated beforehand in our DFT code, with the same PAW files. A threshold shift is the vacuum step of a blank, which is the same stack with a layer of HfO₂, less this stack's. The learned potential is poor for open 4f shells, so it melted La in place of Pr, and only the DFT relaxation tells the two apart. There Pr is trivalent, with its 4f electrons held in the core, so their levels are left out of the gap.", "check_against_measurements": "This method missed its check: for six elements, differences between mean shifts were 0.32 V off, where 0.25 was allowed and predicting no change gives 0.44. That supports a large change's direction, and not its size. The other quantities are unchecked. No measured shift was compared for Pr. Measured with Sr alone, in other stacks: the most negative of five caps of unknown dose (Kirsch et al., Applied Physics Letters, 2008), whose shifts were 0.25 to 0.6 V in size (Sivasubramani et al., VLSI Symposium 2007).", "limits": "There is no silicon channel, gate metal or fixed charge, and the layer was put at the interface by hand. The potentials have no explicit long-range electrostatics. PET-MAD's energies favour large dipoles more than r²SCAN's do, so it probably exaggerates differences between layers. The slab's free faces can set its gap. The melt's height is fixed by an assumed volume for each oxide, which the added thickness mostly repeats.", "note": "This is one small glass. Its step scatters from glass to glass by 0.6 to 1.2 V, depending on the layer, so only the mean of many is a prediction. A state's shares are as our DFT code divides it among the atoms, and another division would give other shares.", "caution": "Some of these results are doubtful; see the notes after them.", "zero_of_the_shifts": "The blank only adds HfO₂ to HfO₂, which should shift nothing, yet its vacuum step lies 0.26 ± 0.05 V from that of the stack with no layer, for an unknown cause. So the zero of these shifts is unsure by about that much, and those from the blank were mostly more negative than the measured ones.", "threshold_shift_of_all_cells_V": {"mean": -0.888, "standard_error": 0.077, "cells": 127, "mean_from_the_stack_with_no_layer": -0.621}, "r2SCAN": {"vacuum_step_hafnia_less_silica_eV": -0.263, "slab_gap_eV": 4.344, "highest_filled_state_shares": {"O": 0.96, "Si": 0.0, "Hf": 0.04, "Sr": 0.0, "Pr": 0.0}, "lowest_empty_state_shares": {"O": 0.68, "Si": 0.24, "Hf": 0.03, "Sr": 0.04, "Pr": 0.01}, "threshold_shift_V": -1.528, "largest_force_left_eV_per_angstrom": 0.053, "dopants": {"Pr": {"effective_coordination_number": 5.67, "oxygen_bond_angstrom": 2.441, "share_of_its_oxygens_on_Si": 0.25, "share_of_its_oxygens_on_Hf": 0.83}, "Sr": {"effective_coordination_number": 5.87, "oxygen_bond_angstrom": 2.567, "share_of_its_oxygens_on_Si": 0.52, "share_of_its_oxygens_on_Hf": 0.58}}, "Si_O_Si_bridges": 42, "oxygens_on_one_Si": 12, "O_O_bonds": 0}, "structure_from_the_learned_potentials": {"cell_angstrom": [10.5, 10.5, 29.0], "elements": "O O Si O Si O Si O O O O Si O Si O O Si O O O O O O Si O O O O Si O O O Si Si Si O O Si O O Si O Si O O Si Si O O Si O Si Si O Si Si O O O O O O O O O O O Si O O Si Si Hf O O Hf O Hf Hf O O O O O O Hf O Hf O O O O O Hf Hf O Hf Hf O O Hf Hf O O Hf Hf Hf O O Hf O Hf O O O O O O Hf Hf O O O Hf O Hf O O O O O O O O O O O O Hf O O O Hf Hf O Sr O O O O Pr Sr O Sr O Sr O Sr Pr Sr O", "tags": "11100011000100101010111111001111011110100100110001010000101110011011010122222211221222221121222212211121121121211122221212121121112111112112112111111111111111111", "positions_angstrom": [[9.428, 4.049, 12.879], [6.083, 5.171, 10.3], [1.745, 6.236, 10.802], [10.055, 2.446, 8.999], [4.059, 4.326, 6.049], [10.076, 6.903, 7.841], [1.894, 6.866, 13.817], [8.285, 1.782, 12.452], [9.13, 8.247, 5.963], [6.52, 6.773, 7.804], [8.006, 0.011, 5.895], [5.301, 9.756, 10.947], [5.602, 4.932, 5.984], [1.937, 6.441, 5.742], [1.308, 7.427, 9.784], [5.473, 0.71, 6.632], [9.493, 5.074, 11.567], [7.048, 4.171, 8.036], [7.062, 8.117, 12.427], [9.766, 10.467, 7.748], [8.848, 0.611, 10.258], [5.54, 8.405, 10.012], [4.31, 0.246, 10.104], [3.43, 1.426, 9.492], [3.998, 2.95, 9.712], [9.002, 6.506, 12.038], [3.003, 5.303, 5.203], [2.064, 6.485, 7.367], [7.615, 1.368, 11.018], [8.398, 1.422, 15.464], [1.627, 3.712, 9.195], [8.672, 4.53, 10.287], [3.913, 1.186, 6.476], [8.417, 7.985, 11.567], [7.147, 4.174, 9.716], [4.623, 9.5, 12.422], [3.354, 6.247, 14.178], [9.46, 9.825, 6.258], [6.967, 2.628, 10.284], [7.665, 1.368, 8.089], [1.809, 9.397, 5.999], [8.043, 7.834, 9.904], [6.841, 5.403, 6.981], [6.835, 9.361, 8.008], [9.478, 9.09, 12.039], [0.841, 2.53, 9.951], [6.793, 7.977, 8.863], [0.389, 10.054, 5.474], [3.007, 0.001, 5.766], [4.442, 0.098, 13.737], [3.948, 2.685, 5.757], [3.164, 4.229, 9.094], [1.074, 7.456, 8.202], [0.328, 6.162, 5.436], [9.141, 1.09, 8.764], [9.542, 6.713, 6.314], [1.461, 10.394, 16.09], [3.537, 4.511, 7.53], [6.59, 0.168, 11.288], [3.033, 0.809, 13.534], [0.563, 5.197, 11.111], [3.166, 1.264, 7.921], [1.465, 8.93, 7.562], [0.289, 2.455, 11.465], [1.701, 8.437, 14.277], [2.218, 7.992, 5.237], [5.689, 1.116, 14.014], [9.773, 2.458, 12.734], [8.254, 5.712, 6.201], [1.909, 1.274, 10.102], [6.946, 0.243, 7.138], [1.01, 8.873, 15.742], [9.82, 8.813, 23.359], [2.816, 2.316, 21.79], [8.065, 4.72, 23.786], [8.069, 0.905, 22.271], [9.814, 2.318, 21.788], [4.567, 0.905, 22.274], [4.736, 5.23, 18.323], [7.932, 0.924, 20.1], [2.817, 7.563, 21.774], [1.068, 9.957, 23.791], [10.467, 1.487, 13.802], [8.071, 9.962, 23.792], [9.818, 5.036, 21.971], [6.319, 8.814, 23.363], [6.317, 10.29, 21.982], [1.07, 6.151, 22.254], [1.482, 7.692, 16.79], [4.796, 3.654, 19.483], [4.565, 9.961, 23.797], [1.129, 6.369, 20.078], [9.823, 7.564, 21.771], [2.819, 3.569, 23.372], [6.318, 3.572, 23.367], [8.066, 2.276, 23.743], [2.732, 0.168, 19.381], [9.816, 3.57, 23.37], [9.82, 10.29, 21.975], [3.498, 9.238, 18.143], [5.231, 8.772, 16.674], [4.929, 5.836, 15.274], [4.569, 2.274, 23.747], [2.675, 5.344, 18.108], [6.592, 7.532, 19.662], [1.068, 0.904, 22.27], [9.634, 2.053, 19.587], [7.792, 3.345, 19.409], [1.068, 7.515, 23.73], [10.1, 7.683, 19.662], [1.068, 4.714, 23.787], [6.09, 2.146, 19.633], [6.667, 6.07, 18.19], [9.914, 9.103, 15.518], [6.318, 5.037, 21.966], [8.071, 7.521, 23.725], [6.313, 2.316, 21.787], [2.82, 5.034, 21.973], [2.531, 7.468, 18.527], [8.069, 6.154, 22.252], [2.771, 1.662, 18.253], [4.57, 4.718, 23.788], [8.245, 6.318, 20.173], [2.818, 8.812, 23.362], [0.956, 1.175, 20.155], [7.703, 10.322, 18.061], [1.064, 2.271, 23.744], [4.658, 6.629, 19.895], [1.209, 8.897, 19.326], [9.766, 6.554, 17.976], [6.32, 7.567, 21.773], [2.095, 7.022, 12.17], [9.523, 0.896, 17.902], [4.539, 0.83, 20.186], [8.397, 8.766, 19.258], [10.284, 3.785, 18.805], [4.572, 7.52, 23.725], [6.057, 7.423, 15.334], [8.494, 4.971, 18.48], [2.818, 10.288, 21.978], [8.531, 4.613, 16.513], [6.007, 9.084, 18.598], [4.568, 6.153, 22.252], [10.297, 1.154, 15.933], [0.899, 2.749, 16.131], [7.765, 10.066, 13.892], [3.087, 5.508, 10.156], [7.215, 9.405, 16.38], [5.019, 4.233, 16.532], [4.383, 9.786, 15.195], [0.704, 4.966, 16.581], [8.438, 7.113, 15.689], [6.379, 1.35, 17.828], [1.189, 10.202, 12.356], [0.724, 5.999, 14.47], [2.197, 3.585, 19.776], [4.269, 6.992, 17.109], [5.342, 6.464, 12.011], [6.874, 3.004, 15.307], [3.157, 1.628, 15.958], [6.071, 4.868, 14.046]]}, "structure_after_r2SCAN": {"cell_angstrom": [10.5, 10.5, 29.0], "elements": "O O Si O Si O Si O O O O Si O Si O O Si O O O O O O Si O O O O Si O O O Si Si Si O O Si O O Si O Si O O Si Si O O Si O Si Si O Si Si O O O O O O O O O O O Si O O Si Si Hf O O Hf O Hf Hf O O O O O O Hf O Hf O O O O O Hf Hf O Hf Hf O O Hf Hf O O Hf Hf Hf O O Hf O Hf O O O O O O Hf Hf O O O Hf O Hf O O O O O O O O O O O O Hf O O O Hf Hf O Sr O O O O Pr Sr O Sr O Sr O Sr Pr Sr O", "tags": "11100011000100101010111111001111011110100100110001010000101110011011010122222211221222221121222212211121121121211122221212121121112111112112112111111111111111111", "positions_angstrom": [[9.395, 4.016, 12.843], [6.028, 5.176, 10.263], [1.705, 6.204, 10.779], [10.055, 2.446, 8.999], [4.059, 4.326, 6.049], [10.076, 6.903, 7.841], [1.519, 6.785, 13.768], [8.197, 1.822, 12.37], [9.13, 8.247, 5.963], [6.52, 6.773, 7.804], [8.006, 0.011, 5.895], [5.264, 9.736, 10.876], [5.602, 4.932, 5.984], [1.937, 6.441, 5.742], [1.318, 7.429, 9.78], [5.473, 0.71, 6.632], [9.444, 5.018, 11.529], [7.048, 4.171, 8.036], [7.097, 8.075, 12.431], [9.766, 10.467, 7.748], [8.819, 0.617, 10.248], [5.533, 8.376, 9.972], [4.305, 0.222, 10.018], [3.415, 1.427, 9.49], [3.989, 2.943, 9.718], [8.89, 6.426, 12.008], [3.003, 5.303, 5.203], [2.064, 6.485, 7.367], [7.542, 1.364, 10.958], [8.256, 1.44, 15.306], [1.631, 3.696, 9.164], [8.606, 4.455, 10.275], [3.913, 1.186, 6.476], [8.414, 7.936, 11.512], [7.079, 4.155, 9.706], [4.559, 9.45, 12.316], [2.692, 5.839, 14.387], [9.46, 9.825, 6.258], [6.851, 2.598, 10.224], [7.665, 1.368, 8.089], [1.809, 9.397, 5.999], [8.044, 7.801, 9.874], [6.841, 5.403, 6.981], [6.835, 9.361, 8.008], [9.518, 9.002, 11.906], [0.844, 2.528, 9.939], [6.793, 7.977, 8.863], [0.389, 10.054, 5.474], [3.007, 0.001, 5.766], [4.328, 0.133, 13.551], [3.948, 2.685, 5.757], [3.166, 4.22, 9.092], [1.074, 7.456, 8.202], [0.328, 6.162, 5.436], [9.141, 1.09, 8.764], [9.542, 6.713, 6.314], [1.14, 10.35, 15.882], [3.537, 4.511, 7.53], [6.572, 0.115, 11.207], [2.977, 0.903, 13.207], [0.488, 5.188, 11.019], [3.166, 1.264, 7.921], [1.465, 8.93, 7.562], [0.266, 2.474, 11.435], [1.521, 8.375, 14.18], [2.218, 7.992, 5.237], [5.608, 1.09, 13.809], [9.707, 2.424, 12.668], [8.254, 5.712, 6.201], [1.897, 1.267, 10.085], [6.946, 0.243, 7.138], [0.696, 8.799, 15.598], [9.498, 8.796, 22.988], [2.494, 2.299, 21.42], [7.743, 4.703, 23.415], [7.747, 0.889, 21.9], [9.492, 2.301, 21.417], [4.245, 0.889, 21.903], [4.452, 5.179, 18.089], [7.592, 0.904, 19.73], [2.495, 7.547, 21.403], [0.746, 9.941, 23.42], [10.362, 1.372, 13.674], [7.749, 9.945, 23.421], [9.496, 5.02, 21.601], [5.997, 8.798, 22.992], [5.995, 10.274, 21.611], [0.748, 6.134, 21.883], [1.224, 7.641, 16.648], [4.489, 3.613, 19.237], [4.243, 9.944, 23.426], [0.814, 6.34, 19.726], [9.501, 7.547, 21.401], [2.497, 3.552, 23.001], [5.996, 3.556, 22.996], [7.744, 2.259, 23.372], [2.42, 0.135, 19.053], [9.494, 3.553, 22.999], [9.498, 10.274, 21.605], [3.227, 9.182, 17.898], [4.928, 8.714, 16.336], [4.537, 5.734, 15.085], [4.247, 2.257, 23.377], [2.413, 5.309, 17.859], [6.32, 7.56, 19.301], [0.746, 0.888, 21.899], [9.295, 2.065, 19.264], [7.477, 3.342, 19.06], [0.746, 7.498, 23.359], [9.795, 7.67, 19.294], [0.746, 4.697, 23.417], [5.794, 2.098, 19.267], [6.334, 6.055, 17.897], [9.614, 8.894, 15.3], [5.996, 5.02, 21.595], [7.749, 7.505, 23.354], [5.991, 2.3, 21.416], [2.498, 5.017, 21.603], [2.324, 7.428, 18.42], [7.747, 6.138, 21.881], [2.474, 1.619, 17.907], [4.248, 4.701, 23.417], [7.94, 6.322, 19.809], [2.496, 8.796, 22.991], [0.641, 1.186, 19.801], [7.431, 10.297, 17.63], [0.742, 2.254, 23.374], [4.291, 6.672, 19.56], [0.929, 8.882, 19.087], [9.469, 6.49, 17.648], [5.998, 7.55, 21.402], [2.037, 6.914, 12.183], [9.285, 0.837, 17.661], [4.244, 0.801, 19.819], [8.102, 8.752, 18.875], [9.958, 3.765, 18.406], [4.25, 7.504, 23.354], [5.553, 7.396, 14.849], [8.168, 4.972, 18.097], [2.496, 10.272, 21.607], [8.102, 4.596, 16.142], [5.739, 9.11, 18.227], [4.246, 6.136, 21.882], [10.15, 1.261, 15.81], [0.717, 2.869, 15.863], [7.756, 10.106, 13.784], [3.057, 5.496, 10.146], [6.874, 9.353, 15.987], [4.726, 4.128, 16.326], [4.071, 9.903, 15.008], [0.505, 5.12, 16.403], [8.131, 6.842, 14.796], [6.124, 1.384, 17.408], [1.128, 10.144, 12.296], [0.142, 6.141, 14.255], [1.868, 3.512, 19.421], [4.022, 6.924, 16.84], [5.292, 6.511, 11.97], [6.576, 2.94, 15.176], [2.938, 1.732, 15.656], [5.737, 4.824, 13.832]]}, "notes_on_the_results": {"known_limit": "Where our DFT code holds a lanthanide's 4f shell in the core, it uses pslibrary's PAW files with an added f projector. That projector was set by agreement with VASP, so a repeat in VASP isn't wholly independent. "}, "run_times": ["melt and quench of 2 cells with the learned potential PET-MAD, 64 runs (161 atoms): 2,069 to 5,123 s each on 4 vCPUs (AMD EPYC, Intel Xeon).", "r²SCAN relaxation in our DFT code, 127 runs (161 atoms): 134 to 1,292 s each on 16 vCPUs (AMD EPYC, Intel Xeon).", "HSE06 single point in our DFT code, 4 runs (161 atoms): 418 to 782 s each on 16 vCPUs (AMD EPYC, Intel Xeon)."]}